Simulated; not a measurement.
{"formula": "Zr2Zn2In", "space_group": "P4/mbm", "property": "Bader charges", "method": {"name": "r²SCAN, with Bader's analysis of the density", "program": "our DFT code", "known_error": "In our tests on over 100 crystals, our DFT code's and VASP's mean charges of an element differed by 0.01 e in the median, and by about 0.3 e at most, in perchlorates, where our DFT code's match a calculation with all the electrons."}, "notes": ["A Bader charge is not an oxidation state: in a salt it's usually smaller, and in an alloy it also counts how the atoms share the space.", "Our own script averages the atoms' charges, and gives any maximum of the density on a bond between two like atoms of a non-metal or metalloid to those atoms.", "Electrons between the atoms, as in an electride, count as an atom's unless the density has a maximum there."], "caution": "The crystal's structure or ground state is in some doubt; see the notes after the results.", "structure": {"cell": {"a": 7.374, "c": 3.488}, "sites": [["Zr", "4g", 0.1774, 0.6774, 0], ["Zn", "4h", 0.3814, 0.8814, 0.5], ["In", "2b", 0, 0, 0.5]], "relaxed_in": "r²SCAN", "starting_structure": "a calculated one from the Alexandria database"}, "values": {"mean_charges_e": {"Zr": 1.28, "Zn": -1.04, "In": -0.48}, "mean_basin_volumes_Å3": {"Zr": 16.4, "Zn": 18.8, "In": 24.4}}, "ground_state": {"method": "r²SCAN", "program": "our DFT code", "energy_above_hull_meV_per_atom": 47, "magnetic_order": "none"}, "notes_on_the_results": {"notes": ["The remaining notes are on the crystal's structure and ground state.", "Started from a learned potential's guess instead, DFT relaxes the crystal into another form, with space group P4/mbm and 19.07 Å³ per atom, which is 22 meV per atom lower.", "The crystal lies 47 meV per atom above another structure of this formula, one from OQMD in space group Cmmm."]}, "run_times": {"this_property": ["Our DFT code, r²SCAN single point with Bader charges (10 atoms, 448 k-points): 36 s on 4 vCPUs (Intel Xeon)."]}}